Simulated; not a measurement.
{"formula": "In6SnI8", "space_group": "R-3", "property": "orbital make-up of the electronic states", "method": {"name": "r²SCAN+rVV10, with Löwdin's projections of the states", "program": "our DFT code", "known_error": "In our tests on 61 crystals, our DFT code and VASP agreed within 0.05 eV on a centre and 1 point on a share nine times in ten, but another choice of orbitals often changes a share by 10 to 60% of itself, and typically moves a centre by 0.1 eV, or by 0.3 for an early metal's d and 0.7 for a metal's p."}, "notes": ["Our DFT code projects the states on free atoms' orbitals, made orthogonal by Löwdin's method, and our own script averages over energy, so counts and shares are approximate.", "A shell's centre is the mean energy of the middle 80% of its filled states, over all its element's atoms, and its marks are the means around their 10% and 90% points. Its count includes its share of the bonds, so a formally empty shell has one too.", "Energies are from the valence-band top, and states are counted down to −17 eV. A shell may have gaps between its marks, so its centre is a mean and needn't be a level. Weight in a distant band can pull a mark far out, and the centre too.", "The shares of the highest filled and the lowest empty state are means over any states that are degenerate with them. Those within 0.3 eV can differ, since a flatter band nearby can outweigh that state.", "The rest of the states lies in shells that aren't named, such as most elements' outer s, or in no orbital, as between the atoms.", "These states are calculated without spin–orbit coupling, which would split I 5p, In 5p and Sn 5p.", "The remaining notes are on the crystal's structure and ground state.", "The gap of a halide in r²SCAN+rVV10 is typically 25 to 35% too narrow, by our tests."], "structure": {"cell": {"a": 10.32, "c": 19.81}, "sites": [["In", "18f", 0.019, 0.3952, 0.9285], ["Sn", "3a", 0, 0, 0], ["I", "6c", 0, 0, 0.3267], ["I", "18f", 0.0036, 0.2519, 0.091]], "relaxed_in": "r²SCAN+rVV10", "starting_structure": "a calculated one from the Alexandria database"}, "values": {"filled_shells": {"In 5s": {"electrons_per_atom": 1.9, "centre_eV": -2.99, "lower_mark_eV": -5.0, "upper_mark_eV": -0.4}, "In 5p": {"electrons_per_atom": 1.0, "centre_eV": null, "lower_mark_eV": null, "upper_mark_eV": -1.2}, "Sn 5s": {"electrons_per_atom": 2.0, "centre_eV": -5.64, "lower_mark_eV": -8.0, "upper_mark_eV": -0.5}, "Sn 5p": {"electrons_per_atom": 1.7, "centre_eV": null, "lower_mark_eV": null, "upper_mark_eV": -1.9}, "I 5p": {"electrons_per_atom": 5.2, "centre_eV": -2.25, "lower_mark_eV": -4.2, "upper_mark_eV": -0.8}}, "shares_within_0.3_eV_of_the_valence_band_top_percent": {"I 5p": 55, "In 5s": 31, "Sn 5s": 6, "In 5p": 5, "Sn 5p": 1, "the rest": 2}, "shares_within_0.3_eV_of_the_conduction_band_bottom_percent": {"In 5p": 56, "Sn 5p": 20, "I 5p": 10, "In 5s": 1, "the rest": 13}, "shares_of_the_highest_filled_state_percent": {"I 5p": 56, "In 5s": 30, "Sn 5s": 8, "In 5p": 4, "Sn 5p": 1, "the rest": 1}, "shares_of_the_lowest_empty_state_percent": {"In 5p": 60, "Sn 5p": 19, "I 5p": 8, "the rest": 13}}, "ground_state": {"method": "r²SCAN+rVV10", "program": "our DFT code", "energy_above_hull_meV_per_atom": 51, "magnetic_order": "none"}, "notes_on_the_results": {"notes": ["Part of In 5p lies far down, among the s bands, which pull its lower mark down to −12.5 eV, and can pull its centre too, which comes out at −3.90 eV, so neither is given as a value.", "Part of Sn 5p lies far down, among the s bands, which pull its lower mark down to −11.7 eV, and can pull its centre too, which comes out at −4.13 eV, so neither is given as a value."]}, "run_times": {"this_property": ["Our DFT code, r²SCAN+rVV10 single point with density of states (15 atoms, 3×3×3 k-mesh, 7×7×7 k-mesh for the density of states): 39 s on 16 vCPUs (Intel Xeon)."]}}